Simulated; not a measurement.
{"formula": "MnCl2", "space_group": "R-3m", "property": "relaxed structure and ground state", "method": {"name": "LDA", "program": "dft", "in_general": "The crystal is relaxed with density functional theory in a plane-wave PAW code, using LDA, the local density approximation, with spin. DFT starts from a learned potential's guess (PET-MAD or PET-OMat) where that lies near the starting structure, and from the starting structure too where the guess goes far. A few collinear magnetic orders are tried wherever a moment survives, and the relaxation keeps the starting symmetry unless such an order lowers it. All this is at 0 K, for perfectly ordered crystals, without zero-point energy, spin–orbit coupling, a Hubbard U or long-range dispersion forces.", "caveats": ["Its PAW files were made for PBE, and in tests two programs' LDA formation energies typically differed by 0.01 eV per atom, and by 0.02 in oxides."]}, "caution": "Some of these results are doubtful; see the notes after them.", "structure": {"cell": {"a": 3.542, "c": 17.047}, "sites": [["Mn", "3a", 0, 0, 0], ["Cl", "6c", 0, 0, 0.2528]], "relaxed_in": "LDA", "starting_structure": "a calculated one from the Alexandria database", "before_relaxation": {"space_group": "R-3m", "cell": {"a": 3.71, "c": 19.604}, "sites": [["Mn", "3a", 0, 0, 0], ["Cl", "6c", 0, 0, 0.263]]}}, "values": {"volume_Å3_per_atom": 20.58, "density_g_per_cm3": 3.38, "formation_energy_eV_per_atom": -1.018, "band_gap_eV": 1.43, "least_direct_gap_eV": 1.44, "magnetic_order": "antiferromagnetic", "net_spin_moment_μB_per_formula_unit": 0.0, "largest_atomic_spin_moment_μB": 4.17}, "notes_on_the_results": {"notes": ["Relaxed MnCl₂: space group R-3m, 3 atoms in the primitive cell, 20.58 Å³ per atom, 3.38 g/cm³", "Neighbours: Mn has 6 Cl at 2.46 Å [MnCl₆ octahedron]. Cl has 3 Mn at 2.46 Å. The shortest Mn–Mn distance is 3.54 Å.", "The strongest bonds, judged by their lengths, form layers, and the shortest contact between those is Cl–Cl at 3.58 Å.", "Formation energy: −1.018 eV per atom, from α-Mn (space group I-43m) and Cl₂ molecules.", "Magnetism: antiferromagnetic, with no net moment. Spins are opposed in 2/3 of the Mn–Mn pairs at 3.54 Å. The spins form (110) layers 1.8 Å apart, two up and two down. The moments within atomic spheres, whose radii are about 0.4 of each atom's shortest bond and so grow with it, are Mn ±4.17, Cl ±0.04 μB.", "This is the lowest state found from 11 collinear starts. On the structure relaxed from parallel spins, rougher runs with fewer k-points give the states these energies in meV per Mn, by the share of Mn–Mn pairs that are opposed: this order (2/3 at 3.57 Å, 1/3 at 6.04 Å and 1/3 at 6.19 Å), −42; 2/3 at 3.57 Å, 2/3 at 6.04 Å and 1/3 at 6.19 Å, −40; 2/3 at 3.57 Å, 1/3 at 6.04 Å and 2/3 at 6.19 Å, −39; 2/3 at 3.57 Å, 2/3 at 6.04 Å and 2/3 at 6.19 Å, −37; parallel, 0. With each relaxed and with the full k-points, this state lies 46 meV per Mn below parallel spins. The list leaves out further states, from −25 up.", "By our own fit to the orders' energies, the Mn–Mn pairs at 3.57 Å favour opposed spins, yet this order has 1/3 of them parallel. So a non-collinear order, which this search leaves out, is likely to be lower on the undistorted crystal, although this order's distortion can make up for that.", "This order strains the crystal by up to 0.3% and shifts atoms by up to 0.05 Å, which is averaged out in the structure above. Before that averaging, Mn has 6 Cl (2 at 2.44, 2 at 2.46 and 2 at 2.49 Å).", "Band gap (LDA): 1.43 eV, indirect. The least direct gap is 1.44 eV. That is in the zone of the magnetic cell, which is 4 times as large as the crystal's primitive cell and folds its bands."]}, "run_times": {"this_calculation": ["The learned potential PET-OMat, first guess at the structure, which DFT may not use (3 atoms): 12 s on 4 vCPUs (AMD EPYC).", "LDA single point, 14 runs (spin-polarised): from 1 s (3 atoms, 256 k-points, light settings) to 15 s (6 atoms, 128 k-points, light settings) on 4 vCPUs, summing to 87 s.", "LDA relaxation, 4 runs (spin-polarised): from 8 s (3 atoms, 256 k-points, 2 steps) to 66 s (6 atoms, 80 k-points, 8 steps) on 4 vCPUs, summing to 2.1 min.", "LDA relaxation, 3 runs (spin-polarised): from 10 s (12 atoms, 216 k-points, 2 steps) to 35 s (12 atoms, 40 k-points, 9 steps) on 16 vCPUs, summing to 63 s.", "LDA single point with band energies, 3 runs (12 atoms, 216 k-points, spin-polarised): from 9 s (bands at 33 k-points) to 31 s (bands at 109 k-points) on 16 vCPUs, summing to 55 s.", "Together these used 47 vCPU-minutes."]}}